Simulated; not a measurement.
{"formula": "GdAuSnTe3", "space_group": "Cmcm", "property": "Mössbauer parameters", "of": {"nucleus": "119Sn"}, "method": {"name": "r²SCAN+rVV10", "program": "dft", "known_error": "In our tests its isomer shifts missed 27 measured ones by 0.12 mm/s on average, and its splittings were typically a quarter off, and too large for tin(II)."}, "notes": ["The parameters are for atoms at rest. Velocities are for the γ ray of 23.87 keV. The splitting has the sign of eQVzz, for the excited level's tabulated quadrupole moment Q of −132 mb (Stone, IAEA, INDC(NDS)-0833, 2021).", "The hyperfine field rests on the calculated magnetic order, leaves out its orbital and dipolar parts, and isn't given as a value. At Sb in Pd₂MnSb it was 15% too large (Phys. Rev. C 13, OSTI 7362589).", "The isomer shift is against CaSnO₃ or SnO₂, from the density at the nucleus by a straight line that is fitted to the measured shifts of 27 sites. How well it ranks similar crystals hasn't been tested.", "Spin–orbit coupling is left out, which can move the gradients at and beside Gd, Au, Sn and Te. In our tests it moved some heavy elements' by next to nothing, and Bi's in Bi₂Se₃ by over half.", "The gradients are those of the magnetic state, whose order, uneven filling of the orbitals or slight distortion can give a site a gradient or an asymmetry that the structure's symmetry forbids.", "The remaining notes are on the crystal's structure and ground state.", "Without spin–orbit coupling, a narrow gap in r²SCAN+rVV10 of a compound of Sb, Te, Hg or Tl can be too wide as well as too narrow.", "r²SCAN+rVV10 can choose the wrong magnetic order, or give one to a crystal that really has none."], "caution": "The crystal's structure or ground state is in some doubt; see the notes after the results.", "values": {"sites": {"Sn": {"isomer_shift_mm_per_s": 3.68, "quadrupole_splitting_mm_per_s": -0.39, "Vzz_1e21_V_per_m2": 4.57, "asymmetry": 0.49, "Vzz_axis": "along b", "contact_hyperfine_field_T": null}}}, "structure": {"cell": {"a": 4.265, "b": 14.682, "c": 11.112}, "sites": [["Gd", "4a", 0, 0, 0], ["Au", "4c", 0, 0.4728, 0.25], ["Sn", "4c", 0, 0.7762, 0.25], ["Te", "4c", 0, 0.0963, 0.25], ["Te", "8f", 0, 0.3512, 0.0592]], "relaxed_in": "r²SCAN+rVV10", "starting_structure": "a calculated one from the Open Quantum Materials Database"}, "ground_state": {"method": "r²SCAN+rVV10", "program": "dft", "energy_above_hull_meV_per_atom": 60, "magnetic_order": "antiferromagnetic", "kind_of_order_is_decided_in_this_method": false}, "notes_on_the_results": {"notes": ["At Sn the calculation gives a contact hyperfine field of size 1.1 T.", "By Löwdin's projections, Sn's valence shell holds 1.92 s and 1.81 p electrons, of which the p orbital along the axis of Vzz holds 0.59 electrons, and the two across it 0.61 each on average. These counts move charge from anions to cations, so they compare only between sites with like neighbours, and to about 0.03 electron. In our tests an imbalance of under 0.2 electron followed the gradient poorly. In a few test crystals an s electron was worth about +3.6 mm/s of shift, and a p electron −0.4.", "The remaining notes are on the crystal's structure and ground state.", "The magnetic order is undecided, since the lowest states are too close to rank with confidence."]}, "run_times": {"this_property": ["r²SCAN+rVV10 single point with electric field gradients, 2 runs (24 atoms, spin-polarised): 87 s (264 k-points) and 3.1 min (144 k-points) on 16 vCPUs.", "r²SCAN+rVV10 single point (24 atoms, 144 k-points, spin-polarised): 1.9 min on 16 vCPUs (Intel Xeon).", "Together these used 1.7 vCPU-hours."]}}